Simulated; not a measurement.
{"formula": "MgCoF6", "space_group": "R-3", "property": "a calculation that gave no result", "of": {"calculation": "magnetocrystalline anisotropy", "settings": {"functional": "r2SCAN", "self-consistent": false}}, "method": {"name": "magnetocrystalline anisotropy, for the crystal as relaxed in r²SCAN+U (U = 2.3 eV on Co)", "program": "dft"}, "notes": ["The remaining notes are on the crystal's structure and ground state.", "In our tests on five chlorides and bromides, the gap in r²SCAN with a U was up to 1.5 eV too narrow. We have tested no fluoride, whose gap may be several eV too narrow.", "r²SCAN+U can choose the wrong magnetic order, or give one to a crystal that really has none."], "caution": "The crystal's structure or ground state is in some doubt; see the notes after the results.", "structure": {"cell": {"a": 4.889, "c": 12.969}, "sites": [["Mg", "3a", 0, 0, 0], ["Co", "3b", 0, 0, 0.5], ["F", "18f", 0.0223, 0.382, 0.2456]], "relaxed_in": "r²SCAN+U (U = 2.3 eV on Co)", "starting_structure": "a calculated one from the Materials Project"}, "ground_state": {"method": "r²SCAN+U", "program": "dft", "energy_above_hull_meV_per_atom": 0, "magnetic_order": "antiferromagnetic", "kind_of_order_is_decided_in_this_method": false}, "notes_on_the_results": {"notes": ["The anisotropy is not settled, since second variation couldn't be solved, and self-consistent runs alone aren't made for an order of so low a symmetry. The finest k-mesh has 60 points, with a smearing of 0.05 eV.", "The remaining notes are on the crystal's structure and ground state.", "The magnetic order is undecided, since the lowest states are too close to rank with confidence.", "The gap depends on the order: in r²SCAN+U and on the same k-points, another state, with a net moment of 1.0 μB per formula unit, has a gap that is 0.16 eV narrower."]}, "run_times": {"this_calculation": ["r²SCAN single point with force-theorem magnetic anisotropy, stopped by an error (16 atoms, 60 k-points, spin-polarised): 33 s on 16 vCPUs (AMD EPYC).", "r²SCAN single point (16 atoms, 60 k-points, spin-polarised): 13 s on 16 vCPUs (AMD EPYC).", "pymatgen, Ewald sums of magnetic dipoles: 1 s on 4 vCPUs (AMD EPYC).", "Together these used 12 vCPU-minutes."]}}